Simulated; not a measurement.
{"formula": "Sr2Nb2O7", "space_group": "Cmc2_1", "property": "relaxed structure and ground state", "method": {"name": "PBE", "program": "dft", "in_general": "The crystal is relaxed with density functional theory in a plane-wave PAW code, using PBE, a GGA functional, with spin. DFT starts from a learned potential's guess (PET-MAD or PET-OMat) where that lies near the starting structure, and from the starting structure too where the guess goes far. A few collinear magnetic orders are tried wherever a moment survives, and the relaxation keeps the starting symmetry unless such an order lowers it. All this is at 0 K, for perfectly ordered crystals, without zero-point energy, spin–orbit coupling, a Hubbard U or long-range dispersion forces."}, "structure": {"cell": {"a": 3.974, "b": 27.239, "c": 5.795}, "sites": [["Sr", "4a", 0, 0.0511, 0], ["Sr", "4a", 0, 0.2095, 0.4374], ["Nb", "4a", 0, 0.339, 0.4707], ["Nb", "4a", 0, 0.4417, 1.0021], ["O", "4a", 0, 0.0486, 0.5354], ["O", "4a", 0, 0.1505, 0.0069], ["O", "4a", 0, 0.2864, 0.683], ["O", "4a", 0, 0.3007, 0.2108], ["O", "4a", 0, 0.3901, 0.7998], ["O", "4a", 0, 0.4072, 0.3075], ["O", "4a", 0, 0.4922, 0.7618]], "relaxed_in": "PBE", "starting_structure": "a measured one from the Crystallography Open Database", "before_relaxation": {"space_group": "Cmc2_1", "cell": {"a": 3.933, "b": 26.726, "c": 5.683}, "sites": [["Sr", "4a", 0, 0.0516, 0], ["Sr", "4a", 0, 0.2059, 0.437], ["Nb", "4a", 0, 0.3381, 0.4685], ["Nb", "4a", 0, 0.4423, 0.9971], ["O", "4a", 0, 0.05, 0.5283], ["O", "4a", 0, 0.15, 0.0103], ["O", "4a", 0, 0.287, 0.6873], ["O", "4a", 0, 0.299, 0.2033], ["O", "4a", 0, 0.387, 0.8023], ["O", "4a", 0, 0.408, 0.2983], ["O", "4a", 0, 0.493, 0.7493]]}}, "values": {"volume_Å3_per_atom": 14.26, "density_g_per_cm3": 5.01, "formation_energy_eV_per_atom": -2.935, "band_gap_eV": 2.8, "least_direct_gap_eV": 3.0, "magnetic_order": "none"}, "measured": ["Measured at an unlisted temperature: a = 3.933 Å, b = 26.726 Å and c = 5.683 Å (Ishizawa et al., Acta Crystallographica B 31, 1912, 1975; COD 2106522). The relaxed volume is 5.0% larger. In the measured cell, the relaxed fractional coordinates put every atom within 0.10 Å of its measured place."], "notes_on_the_results": {"notes": ["Relaxed Sr₂Nb₂O₇: space group Cmc2_1, 22 atoms in the primitive cell, 14.26 Å³ per atom, 5.01 g/cm³", "Neighbours: Sr1 has 12 O at 2.55 to 3.10 Å [SrO₁₂ cuboctahedron]. Sr2 has 9 O (7 at 2.48 to 2.97 and 2 at 3.46 Å) [1 more O at 3.67 Å]. Nb1 and Nb2 have 6 O (5 at 1.83 to 2.08 and 1 at 2.35 to 2.36 Å) [NbO₆ octahedron, uneven bonds, angles 78 to 102°]. O1 has 2 Nb at 2.01 Å (161° apart) and 3 Sr (1 at 2.69, 1 at 2.72 and 1 at 3.10 Å). O2 has 2 Nb at 2.02 Å (160° apart) and 2 Sr at 2.71 and 2.97 Å. O3 and O4 have 1 Nb at 1.83 to 1.89 Å and 3 Sr at 2.48 to 2.81 Å. O5 has 2 Nb at 1.83 and 2.36 Å (166° apart) and 4 Sr (2 at 3.09 and 2 at 3.46 Å). O6 has 2 Nb at 2.00 and 2.08 Å (145° apart) and 2 Sr at 2.55 Å. O7 has 2 Nb at 1.96 and 2.35 Å (175° apart) and 4 Sr (2 at 2.76 and 2 at 2.90 Å). The shortest Sr–Nb distance is 3.51 Å, Nb–Nb 3.90 Å and Sr–Sr 3.97 Å.", "Formation energy: −2.935 eV per atom, from fcc Sr (space group Fm-3m), bcc Nb (space group Im-3m) and O₂ molecules.", "Magnetism: no moments survive from a start with parallel spins.", "Band gap (PBE): 2.80 eV, indirect, from the zone-boundary point k = (0.5, 0.5, 0) to Γ. The least direct gap is 3.00 eV, at Γ. Here k is in the reciprocal axes of the conventional cell."]}, "run_times": {"this_calculation": ["PBE single point, 2 runs (22 atoms): 18 s (40 k-points, spin-polarised) and 24 s (160 k-points) on 4 vCPUs (AMD EPYC).", "PBE relaxation (22 atoms, 40 k-points, 9 steps): 52 s on 4 vCPUs (AMD EPYC).", "PBE single point with band energies (22 atoms, 40 k-points, bands at 62 k-points): 10 s on 16 vCPUs (AMD EPYC).", "PBE single point with band energies (22 atoms, 40 k-points, bands at 9 k-points): 11 s on 4 vCPUs (AMD EPYC).", "Together these used 9.7 vCPU-minutes."]}}